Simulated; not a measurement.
{"film": "hydrogenated amorphous silicon, with 10% H", "guest": "Sr", "charge": "+2", "method": "Plane-wave PAW DFT in our DFT code, at Γ, in fixed periodic cells with one added atom of the guest. Many starts were proposed by a learned potential, and r²SCAN found every structure here, with a cutoff of 330 eV, coarse grids and a held total spin. Energies are single points at those structures, with a free spin and the program's search for lower electronic states, in r²SCAN, r²SCAN+rVV10 and PBEsol at 570 eV, and in HSE06 and DD-PBE0 at 510 eV. (The cutoffs are smooth, and the program's warnings quote their upper ends, 10% higher.) Another method may prefer another site, spin or path than r²SCAN's. DD-PBE0 is PBE0 with 1/ε∞ of exact exchange, here 0.09. A full shell with a wide gap was tested for a magnetic state only in r²SCAN. There is no spin–orbit coupling, and no thermal or zero-point term. A cell's highest filled and lowest empty Kohn–Sham levels are given where they lie at the guest, shifted for its images, which can put them outside the gap.", "cells": "The film is modelled by 6 periodic cells, with no surface, which were chosen from 20 for a low energy, a wide gap and few dangling bonds. First learned NEP potentials quenched them from the melt at a median rate of about 20 K/ps and a chosen density, with springs against gas molecules, and the learned PET-MAD-S 1.6 annealed those. r²SCAN, in an earlier build of our DFT code, then aged each by keeping whichever of over 100 local disturbances lowered it, and r²SCAN+rVV10 relaxed it to zero stress. This record uses 3 of them.", "check_against_measurements": "This has only loose comparisons, with trap-limited diffusion in amorphous silicon without hydrogen. r²SCAN's barriers of Cu⁺, Ag⁺ and Li⁺ are 9%, 27% and 41% under those, and neutral Au's is 29% over. In the method's main check, which it missed, singly charged ions' barriers in SiO₂ and As₂Se₃ were about a quarter too low.", "known_errors": "Cells' barriers scatter by a median 21% of their mean. A missed chain leaves a barrier too high, and a missed site too low. Searched twice as hard from another seed, 11 barriers under 2.8 eV moved by a mean of 7% (37% at worst). Higher ones are usually too high: 11 moved by a mean of 12% (39% at worst), mostly downwards. The RPA, at r²SCAN's structures, differed from 113 full shells' barriers by a mean of 4%, and VASP's r²SCAN from 14 barriers by 1%. In cells four times as large, 9 barriers at charge +1 moved by a mean of 1.4%, and 3 other saddles weren't found again. Real films have rarer and deeper traps, and other defects, than a few small cells do.", "film_alone": {"atoms_in_a_cell": {"H": 12, "Si": 108}, "density_g_per_cm3": 2.16, "r²SCAN_permittivity_at_Γ_as_a_median_of_three_cells": {"static": 11.52, "optical": 11.04}, "gap_at_Γ_eV": {"r²SCAN": 1.27, "r²SCAN+rVV10": 1.26, "PBEsol": 1.04, "HSE06": 1.65, "DD-PBE0": 1.51}}, "definitions": "A cell's barrier is the highest top on the lowest chain of hops found that takes the guest from its lowest site to a site at least 10 Å away, and counts from the lowest site. The search, in r²SCAN, pulled the guest from the low sites in many directions, ran elastic bands between some of them, converged the saddles that mattered, and relaxed to both sides of each. The other methods were run only at the first site and r²SCAN's one or two highest tops, so they can miss their own highest. It's that atom's own barrier, with no field and no other defect. The charge is the whole cell's, and the barrier has no correction for its images. The film's strain energy is that of its atoms as they stand, with the guest taken away, over the untouched film. Its lasting change compares the last site with the first, each emptied and relaxed. Two of the film's atoms count as bonded up to 0.33 Å over their covalent radii's sum, unless both are Si, Ge, B or P and they share two or more N, O or C neighbours. A bond is listed as broken or made only if their distance also changes by over 0.5 Å, and a metal's contacts with metals, Si or Ge aren't listed.", "this_charge's_mean_energy_over_the_stablest_at_mid-gap_eV": {"r²SCAN": 0.18, "HSE06": 0.12}, "mean_barrier_eV": {"r²SCAN": 3.26, "r²SCAN+rVV10": 3.26, "PBEsol": 2.57, "HSE06": 3.19, "DD-PBE0": 2.96}, "methods_spread_percent_of_r²SCAN's": 21, "methods_agree_on_the_cells'_order": true, "rates": {"about": "log₁₀ of the rate a second of such a move, from each method's mean barrier, with an assumed prefactor of 10¹³ a second, no field, and the film and the charge unchanged. An error of 0.2 eV is 1.5 powers of ten at 400 °C.", "100 °C": {"r²SCAN": -31.0, "r²SCAN+rVV10": -31.0, "PBEsol": -21.7, "HSE06": -30.1, "DD-PBE0": -27.0, "r²SCAN's_slowest_and_fastest_cells": [-40.1, -15.6]}, "400 °C": {"r²SCAN": -11.4, "r²SCAN+rVV10": -11.4, "PBEsol": -6.2, "HSE06": -10.9, "DD-PBE0": -9.2, "r²SCAN's_slowest_and_fastest_cells": [-16.4, -2.8]}}, "by_cell": {"cell 1": {"search": "8 paths that a learned potential proposed, 215 pulls and 13 bands met 60 sites and 2 converged saddles, in 15,067 force calls, of which the last 5,312 gained little or nothing.", "barrier_eV": {"r²SCAN": 3.93, "r²SCAN+rVV10": 3.91, "PBEsol": 3.04, "HSE06": 3.95, "DD-PBE0": 3.58}, "r²SCAN": {"lowest_site": {"film's_bonds_changed": "none", "neighbours_Å": "H 2.44, H 2.54, H 2.61, H 2.61, H 2.69, Si 3.34, Si 3.39", "cell's_moment_μB": 0, "film's_strain_energy_eV": 0.15, "atoms_within_3.6_Å_of_the_guest_xyz": "H -0.56 -1.78 1.58; H -0.03 0.28 -2.53; H -2.32 0.18 1.19; H -2.23 0.72 -1.15; H 1.46 -2.12 -0.79; Si 2.18 2.07 1.45; Si 3.14 -0.08 1.28; Si 0.01 -1.63 2.99"}, "highest_top": {"distance_from_the_lowest_site_Å": 10.7, "film's_bonds_changed_since_then": {"broken": {"Si–Si": 1}}, "neighbours_Å": "H 2.28, H 2.58, H 2.61, Si 2.92, Si 2.96, Si 3.10, Si 3.42", "cell's_moment_μB": 0, "film's_strain_energy_eV": 4.14, "atoms_within_3.6_Å_of_the_guest_xyz": "H -0.64 -1.70 -1.38; H -1.54 -1.37 1.55; H -2.03 1.08 -1.23; Si 2.52 -1.44 0.21; Si -1.27 2.21 1.51; Si 0.43 -2.78 -1.02; Si -2.80 1.07 0.07; Si 0.87 2.90 0.67; Si -2.90 -1.11 0.93; Si 2.16 2.34 -1.26; Si 3.25 0.25 -1.37"}, "hops": [{"top_eV": 0.19, "top_is": "the highest point of a pull or a band, as no saddle converged", "neighbours_at_the_top_Å": "H 2.37, H 2.42, H 2.46, H 2.50, H 2.59, H 2.60", "next_site_eV": 0.03, "neighbours_there_Å": "H 2.37, H 2.50, H 2.51, H 2.68, Si 3.20, Si 3.30, Si 3.49, Si 3.59", "guest_moves_Å": 2.8, "film's_largest_move_Å": 0.3}, {"top_eV": 0.57, "top_is": "the highest point of a pull or a band, as no saddle converged", "neighbours_at_the_top_Å": "H 2.31, H 2.44, H 2.45, H 2.53, H 2.60, H 2.65, Si 3.07", "next_site_eV": 0.11, "neighbours_there_Å": "H 2.41, H 2.51, H 2.52, H 2.53, H 2.54, H 2.55, Si 3.26, Si 3.27", "guest_moves_Å": 4.1, "film's_largest_move_Å": 0.3}, {"top_eV": 3.74, "top_is": "the highest point of a pull or a band, as no saddle converged", "neighbours_at_the_top_Å": "H 2.63, Si 2.90, Si 3.00, Si 3.02, Si 3.14, Si 3.18, Si 3.42, Si 3.43", "next_site_eV": 1.7, "neighbours_there_Å": "H 2.19, Si 2.88, Si 2.91, Si 2.92, Si 2.94, Si 3.02, Si 3.15, Si 3.25, Si 3.35, Si 3.36", "guest_moves_Å": 5.0, "film's_largest_move_Å": 1.0}, {"top_eV": 3.49, "top_is": "the highest point of a pull or a band, as no saddle converged", "neighbours_at_the_top_Å": "H 2.20, Si 2.85, Si 2.92, Si 2.92, Si 2.99, Si 3.02, Si 3.05, Si 3.18, Si 3.36", "next_site_eV": 3.16, "neighbours_there_Å": "H 2.19, H 2.45, Si 2.85, Si 2.92, Si 2.94, Si 2.95, Si 3.05, Si 3.10, Si 3.37, Si 3.42", "guest_moves_Å": 0.4, "film's_largest_move_Å": 2.3}, {"top_eV": 3.68, "top_is": "the highest point of a pull or a band, as no saddle converged", "neighbours_at_the_top_Å": "H 2.20, H 2.47, Si 2.82, Si 2.86, Si 3.01, Si 3.02, Si 3.12, Si 3.23, Si 3.24, Si 3.25", "next_site_eV": 3.2, "neighbours_there_Å": "H 2.30, H 2.46, Si 2.96, Si 2.97, Si 3.10, Si 3.10, Si 3.13, Si 3.13, Si 3.19, Si 3.34", "guest_moves_Å": 1.8, "film's_largest_move_Å": 1.5}, {"top_eV": 3.93, "neighbours_at_the_top_Å": "H 2.28, H 2.58, H 2.61, Si 2.92, Si 2.96, Si 3.10, Si 3.42", "next_site_eV": 0.0, "neighbours_there_Å": "H 2.44, H 2.54, H 2.61, H 2.61, H 2.69, Si 3.34, Si 3.39", "guest_moves_Å": 4.7, "film's_largest_move_Å": 1.5}], "film's_bonds_changed_at_the_end": "none", "lasting_change_in_the_film_eV": 0.0}}, "cell 2": {"search": "80 pulls and 7 bands met 33 sites and 1 converged saddles, in 5,819 force calls, of which the last 4,258 gained little or nothing.", "barrier_eV": {"r²SCAN": 2.11, "r²SCAN+rVV10": 2.15, "PBEsol": 1.76, "HSE06": 1.97, "DD-PBE0": 1.93}, "r²SCAN": {"lowest_site": {"film's_bonds_changed": "none", "neighbours_Å": "H 2.40, H 2.43, H 2.85, Si 3.19, Si 3.24, Si 3.24, Si 3.29, Si 3.30, Si 3.30, Si 3.32", "cell's_moment_μB": 0, "film's_strain_energy_eV": 0.27, "atoms_within_3.6_Å_of_the_guest_xyz": "H 2.11 -0.70 -0.90; H 1.81 0.18 1.61; H 1.61 -2.34 0.29; Si 1.03 0.65 2.83; H 2.31 2.06 0.15; Si -0.24 -1.25 -2.92; Si -0.73 2.64 -1.72; Si -2.74 -0.69 1.58; Si -0.85 -0.64 3.11; Si -1.02 -2.86 -1.31; Si -1.41 2.93 0.60; Si -1.52 0.73 -2.86; Si 2.03 -1.30 -2.28; Si 0.61 -3.47 0.20"}, "highest_top": {"distance_from_the_lowest_site_Å": 11.6, "film's_bonds_changed_since_then": "none", "neighbours_Å": "H 2.15, H 2.42, H 2.57, Si 2.83, Si 3.01, Si 3.05, Si 3.23, Si 3.32", "cell's_moment_μB": 0, "film's_strain_energy_eV": 1.74, "atoms_within_3.6_Å_of_the_guest_xyz": "H -2.11 0.33 -0.22; H 0.38 -1.39 -1.95; H -0.03 0.77 -2.45; Si 2.75 -0.61 0.24; Si -2.69 -1.01 0.25; Si 2.40 1.73 0.56; Si 1.78 -1.86 -1.59; Si 0.58 2.96 -0.39; Si -1.27 -2.94 0.41; Si 1.90 -1.59 2.21; H -0.53 -3.17 -0.86; Si 0.49 2.18 -2.61"}, "hops": [{"top_eV": 1.95, "neighbours_at_the_top_Å": "H 2.11, H 2.31, H 2.46, H 2.52, H 2.64, Si 2.97, Si 3.07", "next_site_eV": 0.83, "neighbours_there_Å": "H 2.32, H 2.35, H 2.42, H 2.44, H 2.54, H 2.70, Si 2.99, Si 3.05, Si 3.40", "guest_moves_Å": 4.7, "film's_largest_move_Å": 0.8}, {"top_eV": 1.56, "top_is": "the highest point of a pull or a band, as no saddle converged", "neighbours_at_the_top_Å": "H 2.15, H 2.30, H 2.32, H 2.40, H 2.42, Si 2.98", "next_site_eV": 0.56, "neighbours_there_Å": "H 2.33, H 2.35, H 2.44, H 2.50, Si 3.10, Si 3.17, Si 3.20, Si 3.24, Si 3.25, Si 3.60", "guest_moves_Å": 2.8, "film's_largest_move_Å": 1.0}, {"top_eV": 1.34, "top_is": "the highest point of a pull or a band, as no saddle converged", "neighbours_at_the_top_Å": "H 2.18, H 2.21, H 2.33, Si 3.16, Si 3.17, Si 3.34, Si 3.40", "next_site_eV": 0.62, "neighbours_there_Å": "H 2.25, H 2.35, Si 3.12, Si 3.17, Si 3.21, Si 3.22, Si 3.37, Si 3.46, Si 3.47, Si 3.56", "guest_moves_Å": 2.7, "film's_largest_move_Å": 2.4, "lesser_sites_passed": 1}, {"top_eV": 1.2, "top_is": "the highest point of a pull or a band, as no saddle converged", "neighbours_at_the_top_Å": "H 2.29, H 2.40, H 2.42, Si 2.88, Si 3.26, Si 3.31, Si 3.37, Si 3.46", "next_site_eV": 0.58, "neighbours_there_Å": "H 2.34, H 2.40, H 2.45, H 2.47, Si 3.09, Si 3.18, Si 3.20, Si 3.23, Si 3.26, Si 3.59", "guest_moves_Å": 2.8, "film's_largest_move_Å": 1.6}, {"top_eV": 1.65, "top_is": "the highest point of a pull or a band, as no saddle converged", "neighbours_at_the_top_Å": "H 2.54, Si 2.80, Si 2.83, Si 3.12, Si 3.13, Si 3.29, Si 3.34, Si 3.44, Si 3.52, Si 3.54", "next_site_eV": 0.28, "neighbours_there_Å": "Si 3.04, Si 3.14, Si 3.19, Si 3.25, Si 3.28, Si 3.30, Si 3.34, Si 3.47, Si 3.54", "guest_moves_Å": 4.1, "film's_largest_move_Å": 0.6}, {"top_eV": 2.11, "top_is": "the highest point of a pull or a band, as no saddle converged", "neighbours_at_the_top_Å": "H 2.15, H 2.42, H 2.57, Si 2.83, Si 3.01, Si 3.05, Si 3.23, Si 3.32", "next_site_eV": 1.12, "neighbours_there_Å": "H 2.27, H 2.28, H 2.31, H 2.46, Si 3.20, Si 3.20, Si 3.35", "guest_moves_Å": 6.5, "film's_largest_move_Å": 1.4}], "film's_bonds_changed_at_the_end": "none", "lasting_change_in_the_film_eV": 0.08}}, "cell 3": {"search": "4 paths that a learned potential proposed, 194 pulls (22 of them drawing together atoms of the film that had lost a bond) and 6 bands met 62 sites and 1 converged saddles, in 13,292 force calls, of which the last 7,400 gained little or nothing.", "barrier_eV": {"r²SCAN": 3.73, "r²SCAN+rVV10": 3.73, "PBEsol": 2.91, "HSE06": 3.64, "DD-PBE0": 3.36}, "r²SCAN": {"lowest_site": {"film's_bonds_changed": {"broken": {"Si–Si": 4}, "made": {"Si–Si": 4}}, "neighbours_Å": "H 2.49, H 2.52, H 2.60, H 2.64, H 2.73, H 2.77, H 2.79, Si 3.24, Si 3.43", "cell's_moment_μB": 0, "film's_strain_energy_eV": -0.91, "atoms_within_3.6_Å_of_the_guest_xyz": "H -0.91 0.85 2.16; H 0.53 -2.25 1.01; H -1.09 -1.92 -1.38; H -1.78 -0.92 1.71; H 0.75 -1.18 -2.35; H -2.60 0.85 0.43; H 0.44 2.73 -0.35; Si 2.96 0.99 -0.86; Si -0.82 2.97 -1.16; Si -2.58 -1.68 -1.25; Si -0.99 1.42 -2.96; Si -2.85 -1.74 1.04; Si 0.54 -0.25 -3.51; Si -2.71 2.32 0.08"}, "highest_top": {"distance_from_the_lowest_site_Å": 8.7, "film's_bonds_changed_since_then": {"broken": {"Si–H": 1, "Si–Si": 1}, "made": {"Si–H": 1}}, "neighbours_Å": "H 2.25, H 2.34, Si 2.90, Si 2.94, Si 2.98, Si 3.28, Si 3.33, Si 3.43, Si 3.48", "cell's_moment_μB": 0, "film's_strain_energy_eV": 1.77, "atoms_within_3.6_Å_of_the_guest_xyz": "H 1.37 1.21 -1.32; H -1.04 -2.09 0.15; Si 2.80 -0.25 0.72; Si 1.28 0.02 2.65; Si -2.85 0.56 -0.70; Si -2.31 -1.85 -0.64; Si 1.41 0.47 -2.64; Si -0.80 1.47 2.83; Si -1.62 2.36 -1.70; Si -2.83 0.98 1.68; Si 1.92 -1.91 -2.20"}, "hops": [{"top_eV": 2.37, "top_is": "the highest point of a pull or a band, as no saddle converged", "neighbours_at_the_top_Å": "H 2.29, H 2.38, H 2.50, Si 2.81, Si 3.36, Si 3.56", "next_site_eV": 1.75, "neighbours_there_Å": "H 2.31, H 2.50, H 2.60, Si 2.94, Si 2.97, Si 3.00, Si 3.01, Si 3.02, Si 3.16, Si 3.27", "guest_moves_Å": 5.2, "film's_largest_move_Å": 0.4, "lesser_sites_passed": 1}, {"top_eV": 3.73, "neighbours_at_the_top_Å": "H 2.25, H 2.34, Si 2.90, Si 2.94, Si 2.98, Si 3.28, Si 3.33, Si 3.43, Si 3.48", "next_site_eV": 0.0, "neighbours_there_Å": "H 2.49, H 2.52, H 2.60, H 2.64, H 2.73, H 2.77, H 2.79, Si 3.24, Si 3.43", "guest_moves_Å": 9.3, "film's_largest_move_Å": 0.4, "lesser_sites_passed": 2}], "film's_bonds_changed_at_the_end": "none", "lasting_change_in_the_film_eV": 0.0}}}, "doubts": ["Some of these results are doubtful; see the notes after them."], "notes_on_the_results": {"doubts": ["In cell 1 the guest leaves the film damaged, so a lower way probably exists, which may be a collective one.", "The highest top in cell 2 is the highest point of a pull or a band, as no saddle converged, so it's rough, and more often too high than too low."]}, "run_times": ["further relaxations at one charge, in r²SCAN at the searches' cutoff, in our DFT code, 3 runs (121 atoms): 1,215 to 7,065 s each on 8 vCPUs (AMD EPYC, Intel Xeon).", "a stretch of the search for hops, in r²SCAN at the searches' cutoff, in our DFT code, 9 runs (121 atoms): 1,212 to 7,782 s each on 16 vCPUs (AMD EPYC, AMD EPYC 9755, Intel Xeon, Intel Xeon 6975P-C).", "searches for saddles and their ends with a learned potential, and not DFT, 4 runs (121 atoms): 273 to 457 s each on one shared H100.", "saddles from proposed paths, in r²SCAN at the searches' cutoff, in our DFT code, 2 runs (121 atoms): 13,123 to 18,116 s each on 8 vCPUs (Intel Xeon).", "a stretch of the search for hops, in r²SCAN at the searches' cutoff, in our DFT code (121 atoms): 217 s on one H100.", "single points in r²SCAN, with the search for lower states, in our DFT code, 11 runs (120 to 121 atoms): 72 to 582 s each on 8 vCPUs (AMD EPYC 9755, Intel Xeon, Intel Xeon 6975P-C).", "single points in r²SCAN, then r²SCAN+rVV10, then PBEsol, with the search for lower states, in our DFT code, 8 runs (121 atoms): 165 to 656 s each on 8 vCPUs (AMD EPYC 9755, Intel Xeon, Intel Xeon 6975P-C).", "single points in HSE06, then DD-PBE0, with the search for lower states, in our DFT code, 8 runs (121 atoms): 25 to 39 s each on one H100.", "relaxations of the film with the guest taken out, in r²SCAN at the searches' cutoff, in our DFT code, 3 runs (120 atoms): 1,561 to 3,296 s each on 4 vCPUs (AMD EPYC 9845, Intel Xeon)."]}